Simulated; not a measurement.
{"series": "Guests put into the same voids of amorphous TiB₂, in which only the guest changes", "guest": "Ru", "host": "amorphous TiB₂", "what": "One extra Ru atom, put in turn into each cell's roomiest void and the roomiest that lies 4.5 Å or more from that, and the lowest way that was found out of the place in which it comes to rest. That can be the site of a host atom, which it has pushed away. These are single hops, often uphill or with neighbours moving too, and not a path across the film.", "method": "Plane-wave PAW DFT in our DFT code, in neutral cells at the host's own lattice, with a Gaussian smearing of 0.1 eV and no vibrational terms. r²SCAN relaxed the atoms to about 0.025 eV/Å, and ran climbing-image elastic bands to 0.06, at the one k-point (¼, ¼, ¼) and without the program's default test that a top has only one unstable direction. Its energies are single points with a search for lower electronic states, on a shifted 2×2×2 mesh, with a smooth cutoff centred on 510 eV, and are extrapolated to no smearing. PBEsol and RPBE have the same structures, scaled to the host's volume in that functional, with no relaxation or search of their own, so a very low barrier can come out negative. They start from r²SCAN's state, or for a foreign guest from V to Ni afresh, with a moment on it.", "search": "The learned potential PET-MAD-S 1.6 let the guest fall, up to six times, to any lower state that it found within 2 Å or behind a barrier under 0.3 eV. It then pulled it in up to 16 directions until it rested in a well 2 Å or more away, and relaxed up to six of those paths. r²SCAN ran up to four of the lowest. From r²SCAN's start, another learned potential then made bands to up to 32 points around the guest, and r²SCAN ran up to three of the lowest. Where r²SCAN met a lower start, both searches proposed again from there, for up to six rounds in all. r²SCAN's lowest band from the last start that moves the guest 1.8 Å or more is given, with any that ends in a well preferred.", "definitions": "The solution energy is the cell's with the guest, less the host's and that of an atom of the guest's element. Where the host relaxed to a lower state once the guest was taken out, that state is the reference (host_settled_by_eV). The barrier is the path's top over its start, and the top over the element is the sum of those two. Any settling of the glass along the path counts in its top and end. An element's reference is its crystal, relaxed in each functional: hexagonal close-packed Ru. A rate is (kT/h) exp(−barrier/kT), with that prefactor assumed, for a guest that is already at the start. It ignores the hop back, and so is no rate of diffusion. Neighbours lie within 0.45 Å of the sum of the two covalent radii. Charges and volumes are Bader's, and are null where the program warned of unstable basins at or beside the guest, and for Be, whose charges proved erratic. Moments are Hirshfeld's, and in a host that is otherwise no magnet a small one on the cell alone may be an artefact. atoms_near lists those within 3.6 Å of the guest, by their x, y and z from it in Å. band is at the one k-point, and gives each image's distance of the guest from its start in Å, and its energy in eV. Of the other bands, an unfinished one was usually stopped as too high, so its top is no saddle, and one to no well ends under 0.05 eV below its top. band's_warnings are the program's own codes. estimated_change_at_a_relaxed_volume_eV comes from the pressures and the bulk modulus, and isn't included in any value.", "lab_check": "This missed its check. It rests on three loose measurements of Cu's activation energy, with a mark of 25% on average. The last probably includes the energy of solution, and our mean top over the element is 58% under it. We found no value that we could use for amorphous Ta–N, Ta–Si–N, Ti–Si–N, W–N or a carbide. In 32 scored cases in metallic glasses the same barrier was on average 53% off, and too low in all. So these single hops' barriers and rates shouldn't be taken for those of long-range diffusion. No solution energy was checked.", "known_errors": "Sites differ, so in nitrides and carbides a case's mean solution energy has a standard error of about 0.24 eV (34% of its typical size), and its mean barrier one of 0.23 eV (18%). In other hosts those are 0.16 eV (26%) and 0.18 eV (16%). A missed path leaves a barrier too high, and a missed site leaves a solution energy too high and usually its barrier too low. A settling of the glass that no run exposed counts as binding, and leaves a solution energy too low. The later rounds of the search lowered the first round's top by over 0.1 eV in 161 of 791 voids. In 5% of hops the motion across the top is chiefly the host's, so the barrier of the guest's own step may differ. In 15 cases, a search twice as hard from another seed moved 90 solution energies by a mean of 0.24 eV (31% of their mean size): 22 down and 14 up by over 0.1 eV, and at worst by 2.0. It moved 88 barriers by a mean of 0.29 eV (22% of their mean size): 22 down and 24 up by over 0.1 eV, and at worst by 2.5. It moved those 15 cases' mean barriers by a mean of 0.16 eV (12% of their mean size). Going from the one k-point to the mesh moved 1309 barriers of voids and vacancies by a mean of 0.05 eV (5% of their mean size), and a 3×3×3 mesh then moved 16 voids' barriers by a mean of 0.02 eV (1% of their mean size). VASP's r²SCAN, on the same structures, differed from 23 barriers by a mean of 0.005 eV (0.5% of their mean size). The test of a top's order left 13 voids' barriers unchanged, 12 of them in metallic glasses. Three more, in trial cells of nitrides, gave no comparison, as the repeat found a lower start. No larger cell was tried.", "the_host": {"cells": "3 periodic cells with no surface, chosen from four or five for a low energy and no strong Bragg peak, though so small a cell can be partly ordered or demixed. Learned potentials quenched them from the melt (NEP89, under 1 GPa, at about 100 and 500 K/ps). The learned PET-MAD-S 1.6 annealed each briefly and kept whichever of 450 or more local disturbances, swaps of unlike atoms among them, lowered it, and r²SCAN relaxed it to about zero stress. Such a glass can still settle further, and a deposited film can be more porous, less pure or crystalline.", "atoms_in_a_cell": {"B": 80, "Ti": 40}, "in_r²SCAN_without_spin": {"density_g_cm3": 4.17, "one_cell's_rough_bulk_modulus_GPa": 210, "states_at_the_Fermi_level_per_eV_and_atom": 0.28, "mean_Bader_charges_e": {"B": -0.72, "Ti": 1.43}}}, "over_the_voids": {"solution_energy_eV": {"count": 6, "mean": {"r²SCAN": -1.06, "PBEsol": -1.16, "RPBE": -1.01}, "r²SCAN's_range": [-2.56, 0.11], "r²SCAN's_standard_error": 0.41, "methods'_agreement_beyond_0.05_eV": {"on_each_member's_sign": {"agree": 6, "disagree": 0}, "on_each_pair's_order": {"agree": 14, "disagree": 0, "too_close_to_tell": 1}}}, "barrier_eV": {"count": 6, "mean": {"r²SCAN": 2.27, "PBEsol": 2.27, "RPBE": 2.16}, "r²SCAN's_range": [1.45, 3.2], "r²SCAN's_standard_error": 0.28, "methods'_agreement_beyond_0.05_eV": {"on_each_member's_sign": {"agree": 6, "disagree": 0}, "on_each_pair's_order": {"agree": 13, "disagree": 0, "too_close_to_tell": 2}}}, "top_over_the_element_eV": {"count": 6, "mean": {"r²SCAN": 1.21, "PBEsol": 1.11, "RPBE": 1.15}, "r²SCAN's_range": [0.23, 2.69], "r²SCAN's_standard_error": 0.38, "methods'_agreement_beyond_0.05_eV": {"on_each_member's_sign": {"agree": 6, "disagree": 0}, "on_each_pair's_order": {"agree": 15, "disagree": 0}}}}, "voids": [{"cell": 1, "doubts": ["Some of these results are doubtful; see the notes after them."], "solution_energy_eV": {"r²SCAN": -2.56, "PBEsol": -2.71, "RPBE": -2.44}, "barrier_eV": {"r²SCAN": 2.96, "PBEsol": 3.09, "RPBE": 2.8}, "top_over_the_element_eV": {"r²SCAN": 0.39, "PBEsol": 0.38, "RPBE": 0.36}, "end_over_start_eV": {"r²SCAN": 2.39, "PBEsol": 2.66, "RPBE": 2.26}, "log10_of_the_hop's_rate_per_s": {"100 °C": {"r²SCAN": -27.0, "PBEsol": -28.9, "RPBE": -24.9, "spread": 4.0}, "400 °C": {"r²SCAN": -9.0, "PBEsol": -10.0, "RPBE": -7.8, "spread": 2.2}}, "host_settled_by_eV": {"r²SCAN": 1.93}, "in_r²SCAN": {"start's_distance_from_the_void_Å": 0.9, "at_the_start": {"neighbours": {"B": {"count": 9, "shortest_Å": 2.09, "mean_Å": 2.24}, "Ti": {"count": 7, "shortest_Å": 2.85, "mean_Å": 2.99}}, "charge_e": -0.14, "volume_Å³": 14.0, "moment_μB": 0.0}, "host_atoms_displaced_over_1_Å_at_the_start": {"B": 4, "Ti": 1}, "rise_in_the_cell's_pressure_on_insertion_GPa": 1.38, "estimated_change_at_a_relaxed_volume_eV": {"solution_energy": 0.01, "barrier": -0.04}, "at_the_top": {"neighbours": {"B": {"count": 5, "shortest_Å": 2.08, "mean_Å": 2.33}, "Ti": {"count": 5, "shortest_Å": 2.35, "mean_Å": 2.72}}, "charge_e": -0.57, "volume_Å³": 17.2, "moment_μB": 0.0, "atoms_near": "B -0.28 2.06 -0.04; B 1.82 0.28 1.07; B 1.03 1.81 1.09; Ti 0.80 -1.86 -1.20; B -1.50 -1.35 -1.43; Ti -0.99 0.66 2.28; B -0.49 -0.34 -2.52; Ti -1.84 -1.96 0.75; Ti 1.14 -1.83 1.80; B 2.67 -0.14 -0.89; B -2.83 0.09 0.81; Ti 1.35 1.10 -2.56; B -3.01 -0.68 -0.74; B -1.91 2.54 -0.47; B 1.15 3.04 -0.15; B -0.83 -1.63 2.69; B 3.27 -0.72 0.76; B -0.99 1.29 -3.04; B -1.07 -3.24 -1.03; B 2.01 1.47 2.55"}, "moving_most_across_the_top": "B, 2.1 Å from the guest", "at_the_end": {"neighbours": {"B": {"count": 6, "shortest_Å": 2.05, "mean_Å": 2.29}, "Ti": {"count": 5, "shortest_Å": 2.4, "mean_Å": 2.79}}, "charge_e": -0.7, "volume_Å³": 18.0, "moment_μB": 0.0}, "jump_Å": 2.37, "neighbours_left_behind": 11, "other_atoms_that_moved_over_1_Å": ["B 2.0"], "band": [[0.0, 0.0], [0.1, 0.34], [0.3, 0.93], [0.8, 1.96], [1.2, 2.28], [1.4, 2.68], [1.6, 3.01], [1.9, 2.7], [2.1, 2.42], [2.2, 2.48], [2.4, 2.45]], "band's_warnings": ["neb_end_point"], "other_bands'_tops_eV": ["3.01", "3.01", "3.61 (unfinished)", "4.13 (unfinished)"], "moved_with_spin": false, "rise_in_the_cell's_pressure_from_start_to_top_GPa": 1.02}, "notes_on_the_results": {"doubts": ["The host settled by 1.9 eV around this guest, so its cell is no longer quite the one that other guests met."]}}, {"cell": 1, "took_the_site_of_a_host_atom": "B", "doubts": ["Some of these results are doubtful; see the notes after them."], "solution_energy_eV": {"r²SCAN": -0.97, "PBEsol": -1.22, "RPBE": -0.99}, "barrier_eV": {"r²SCAN": 2.1, "PBEsol": 2.16, "RPBE": 2.1}, "top_over_the_element_eV": {"r²SCAN": 1.13, "PBEsol": 0.94, "RPBE": 1.11}, "end_over_start_eV": {"r²SCAN": 1.8, "PBEsol": 1.96, "RPBE": 1.81}, "log10_of_the_hop's_rate_per_s": {"100 °C": {"r²SCAN": -15.4, "PBEsol": -16.3, "RPBE": -15.5, "spread": 0.9}, "400 °C": {"r²SCAN": -2.6, "PBEsol": -3.0, "RPBE": -2.6, "spread": 0.4}}, "host_settled_by_eV": {"r²SCAN": 3.79}, "in_r²SCAN": {"start's_distance_from_the_void_Å": 1.1, "at_the_start": {"neighbours": {"B": {"count": 7, "shortest_Å": 2.11, "mean_Å": 2.32}, "Ti": {"count": 7, "shortest_Å": 2.82, "mean_Å": 3.1}}, "charge_e": -0.19, "volume_Å³": 17.4, "moment_μB": 0.0}, "host_atoms_displaced_over_1_Å_at_the_start": {"B": 15, "Ti": 3}, "rise_in_the_cell's_pressure_on_insertion_GPa": 0.96, "estimated_change_at_a_relaxed_volume_eV": {"solution_energy": -0.06, "barrier": -0.07}, "at_the_top": {"neighbours": {"B": {"count": 6, "shortest_Å": 2.03, "mean_Å": 2.34}, "Ti": {"count": 5, "shortest_Å": 2.35, "mean_Å": 2.79}}, "charge_e": -0.36, "volume_Å³": 16.2, "moment_μB": 0.0}, "moving_most_across_the_top": "the guest", "at_the_end": {"neighbours": {"B": {"count": 5, "shortest_Å": 2.02, "mean_Å": 2.15}, "Ti": {"count": 4, "shortest_Å": 2.45, "mean_Å": 2.57}}, "charge_e": -0.49, "volume_Å³": 16.0, "moment_μB": 0.0}, "jump_Å": 2.25, "neighbours_left_behind": 9, "other_atoms_that_moved_over_1_Å": [], "band": [[0.0, 0.0], [0.3, 0.04], [0.6, 0.19], [1.0, 0.63], [1.4, 1.22], [1.9], [2.1, 1.68], [2.2, 1.58]], "other_bands'_tops_eV": ["2.25", "3.23 (unfinished)", "4.35 (unfinished)"], "moved_with_spin": false, "rise_in_the_cell's_pressure_from_start_to_top_GPa": 0.77}, "notes_on_the_results": {"doubts": ["The guest was still finding lower places when its search ended, so fewer ways out of the last were tried.", "The host settled by 3.8 eV around this guest, so its cell is no longer quite the one that other guests met."]}}, {"cell": 2, "doubts": ["Some of these results are doubtful; see the notes after them."], "solution_energy_eV": {"r²SCAN": -0.48, "PBEsol": -0.63, "RPBE": -0.46}, "barrier_eV": {"r²SCAN": 1.45, "PBEsol": 1.26, "RPBE": 1.4}, "top_over_the_element_eV": {"r²SCAN": 0.97, "PBEsol": 0.62, "RPBE": 0.94}, "end_over_start_eV": {"r²SCAN": -0.19, "PBEsol": -0.17, "RPBE": -0.17}, "log10_of_the_hop's_rate_per_s": {"100 °C": {"r²SCAN": -6.7, "PBEsol": -4.1, "RPBE": -6.0, "spread": 2.6}, "400 °C": {"r²SCAN": 2.3, "PBEsol": 3.7, "RPBE": 2.7, "spread": 1.4}}, "host_settled_by_eV": {"r²SCAN": 0.52}, "in_r²SCAN": {"start's_distance_from_the_void_Å": 1.2, "at_the_start": {"neighbours": {"B": {"count": 6, "shortest_Å": 2.1, "mean_Å": 2.17}, "Ti": {"count": 6, "shortest_Å": 2.4, "mean_Å": 2.87}}, "charge_e": -0.47, "volume_Å³": 15.9, "moment_μB": 0.0}, "host_atoms_displaced_over_1_Å_at_the_start": {"B": 1}, "rise_in_the_cell's_pressure_on_insertion_GPa": 1.79, "estimated_change_at_a_relaxed_volume_eV": {"solution_energy": 0.01, "barrier": 0.01}, "at_the_top": {"neighbours": {"B": {"count": 9, "shortest_Å": 2.1, "mean_Å": 2.42}, "Ti": {"count": 4, "shortest_Å": 2.45, "mean_Å": 2.72}}, "charge_e": -0.24, "volume_Å³": 15.8, "moment_μB": 0.0}, "moving_most_across_the_top": "the guest", "at_the_end": {"neighbours": {"B": {"count": 8, "shortest_Å": 2.12, "mean_Å": 2.19}, "Ti": {"count": 5, "shortest_Å": 2.58, "mean_Å": 2.82}}, "charge_e": -0.28, "volume_Å³": 15.3, "moment_μB": 0.0, "cell's_moment_μB": 0.4}, "jump_Å": 2.67, "neighbours_left_behind": 8, "other_atoms_that_moved_over_1_Å": ["B 1.2"], "band": [[0.0, 0.0], [0.5, 0.83], [1.1, 1.36], [1.3, 1.41], [1.8], [2.4, 0.95], [2.6, 0.19], [2.7, 0.01]], "other_bands'_tops_eV": ["1.65", "3.00 (unfinished)", "3.25 (unfinished)", "4.80 (unfinished)"], "moved_with_spin": false, "rise_in_the_cell's_pressure_from_start_to_top_GPa": -0.65}, "notes_on_the_results": {"doubts": ["The host settled by 0.5 eV around this guest, so its cell is no longer quite the one that other guests met."]}}, {"cell": 2, "took_the_site_of_a_host_atom": "B", "doubts": ["Some of these results are doubtful; see the notes after them."], "solution_energy_eV": {"r²SCAN": -1.94, "PBEsol": -2.15, "RPBE": -1.87}, "barrier_eV": {"r²SCAN": 2.17, "PBEsol": 2.26, "RPBE": 2.1}, "top_over_the_element_eV": {"r²SCAN": 0.23, "PBEsol": 0.11, "RPBE": 0.23}, "end_over_start_eV": {"r²SCAN": 1.57, "PBEsol": 1.61, "RPBE": 1.5}, "log10_of_the_hop's_rate_per_s": {"100 °C": {"r²SCAN": -16.5, "PBEsol": -17.7, "RPBE": -15.4, "spread": 2.3}, "400 °C": {"r²SCAN": -3.1, "PBEsol": -3.8, "RPBE": -2.6, "spread": 1.2}}, "host_settled_by_eV": {"r²SCAN": 0.62}, "in_r²SCAN": {"start's_distance_from_the_void_Å": 3.1, "at_the_start": {"neighbours": {"B": {"count": 8, "shortest_Å": 2.17, "mean_Å": 2.31}, "Ti": {"count": 7, "shortest_Å": 2.79, "mean_Å": 3.0}}, "charge_e": -0.03, "volume_Å³": 14.9, "moment_μB": 0.0}, "host_atoms_displaced_over_1_Å_at_the_start": {"B": 4}, "rise_in_the_cell's_pressure_on_insertion_GPa": 0.71, "estimated_change_at_a_relaxed_volume_eV": {"solution_energy": -0.03, "barrier": -0.06}, "at_the_top": {"neighbours": {"B": {"count": 5, "shortest_Å": 2.11, "mean_Å": 2.2}, "Ti": {"count": 3, "shortest_Å": 2.5, "mean_Å": 2.57}}, "charge_e": -0.3, "volume_Å³": 16.8, "moment_μB": 0.0, "atoms_near": "B -0.84 1.76 -0.78; B 2.07 -0.53 -0.22; B -0.97 -1.76 0.87; B -0.56 0.63 -2.11; B 1.46 0.33 -1.76; Ti 1.61 1.92 0.07; Ti 0.70 -2.41 -0.52; Ti -2.65 -0.13 0.03; B -1.24 2.24 1.03; B 0.39 -2.29 1.80; B 0.42 -0.52 -3.00; B 2.80 0.39 1.22; B -1.61 -2.66 -0.36; B 0.08 2.51 2.09; B -2.39 2.33 -0.22; B 0.83 -1.38 3.18; B 2.95 -1.96 -0.51"}, "moving_most_across_the_top": "the guest", "at_the_end": {"neighbours": {"B": {"count": 7, "shortest_Å": 2.1, "mean_Å": 2.22}, "Ti": {"count": 5, "shortest_Å": 2.55, "mean_Å": 2.96}}, "charge_e": -0.25, "volume_Å³": 15.5, "moment_μB": 0.0}, "jump_Å": 2.18, "neighbours_left_behind": 9, "other_atoms_that_moved_over_1_Å": [], "band": [[0.0, 0.0], [0.1, 0.15], [0.5, 1.16], [1.5, 2.1], [2.2, 1.42], [2.2, 1.61], [2.2, 1.55]], "band's_warnings": ["neb_end_point"], "other_bands'_tops_eV": ["2.11", "2.73 (unfinished)", "3.26 (unfinished)", "4.08 (unfinished)"], "moved_with_spin": false, "rise_in_the_cell's_pressure_from_start_to_top_GPa": 0.8}, "notes_on_the_results": {"doubts": ["The host settled by 0.6 eV around this guest, so its cell is no longer quite the one that other guests met."]}}, {"cell": 3, "solution_energy_eV": {"r²SCAN": 0.11, "PBEsol": 0.3, "RPBE": 0.17}, "barrier_eV": {"r²SCAN": 1.72, "PBEsol": 1.8}, "top_over_the_element_eV": {"r²SCAN": 1.84, "PBEsol": 2.1, "RPBE": 1.81}, "end_over_start_eV": {"r²SCAN": 0.45, "PBEsol": 0.38, "RPBE": 0.42}, "log10_of_the_hop's_rate_per_s": {"100 °C": {"r²SCAN": -10.4, "PBEsol": -11.4, "RPBE": -9.4, "spread": 2.0}, "400 °C": {"r²SCAN": 0.2, "PBEsol": -0.3, "RPBE": 0.8, "spread": 1.1}}, "in_r²SCAN": {"start's_distance_from_the_void_Å": 1.3, "at_the_start": {"neighbours": {"B": {"count": 6, "shortest_Å": 2.09, "mean_Å": 2.25}, "Ti": {"count": 7, "shortest_Å": 2.25, "mean_Å": 2.93}}, "charge_e": -0.38, "volume_Å³": 16.0, "moment_μB": 0.0, "atoms_near": "B 1.45 -0.99 -1.13; B -1.60 1.17 -0.84; B -1.09 -1.34 1.35; B -0.17 1.53 -1.63; Ti 1.62 0.82 1.34; B 1.75 -1.47 0.47; B 0.61 -1.71 1.71; Ti -0.02 -2.71 -0.40; Ti -2.64 0.13 0.81; Ti -1.25 -0.51 -2.59; B -2.16 -2.04 0.18; Ti -0.93 2.99 0.30; B 0.85 -1.91 -2.46; Ti -0.18 -0.14 3.25; B -0.41 2.31 2.40; B -2.93 0.51 -1.55; Ti 2.03 2.42 -1.41; B 0.94 2.92 1.66; Ti 1.81 0.05 -3.11"}, "host_atoms_displaced_over_1_Å_at_the_start": {"Ti": 1}, "rise_in_the_cell's_pressure_on_insertion_GPa": 3.18, "estimated_change_at_a_relaxed_volume_eV": {"solution_energy": -0.17, "barrier": -0.12}, "at_the_top": {"neighbours": {"B": {"count": 5, "shortest_Å": 2.0, "mean_Å": 2.16}, "Ti": {"count": 6, "shortest_Å": 2.3, "mean_Å": 2.81}}, "charge_e": null, "moment_μB": 0.0, "atoms_near": "B -0.50 1.93 0.08; B 1.47 -1.11 0.83; B 0.85 -1.98 -0.58; B 0.05 1.54 -1.64; B -1.75 1.15 0.92; Ti -1.99 -0.98 -0.61; Ti 1.96 -0.17 -1.45; Ti 0.72 0.34 2.58; B -0.01 0.34 -2.86; Ti 1.71 2.36 0.18; Ti -0.18 -2.67 1.35; B -3.21 0.58 0.33; B -1.21 -3.04 -0.99; B 1.76 -1.70 2.39; Ti 0.19 -1.96 -2.89; B -0.33 3.48 0.21; Ti -2.41 2.50 -0.77; Ti 3.51 0.05 0.78"}, "moving_most_across_the_top": "the guest", "at_the_end": {"neighbours": {"B": {"count": 6, "shortest_Å": 2.1, "mean_Å": 2.24}, "Ti": {"count": 8, "shortest_Å": 2.26, "mean_Å": 2.93}}, "charge_e": -0.54, "volume_Å³": 15.9, "moment_μB": 0.0}, "jump_Å": 2.4, "neighbours_left_behind": 6, "other_atoms_that_moved_over_1_Å": ["Ti 1.4"], "band": [[0.0, 0.0], [0.3, 0.14], [0.5, 0.52], [0.8, 1.12], [1.2, 1.33], [1.4, 1.5], [1.5, 1.45], [1.8, 1.66], [2.1, 1.26], [2.3, 0.58], [2.4, 0.36]], "other_bands'_tops_eV": ["1.66", "1.66", "2.67 (unfinished)"], "moved_with_spin": false, "rise_in_the_cell's_pressure_from_start_to_top_GPa": 0.98}}, {"cell": 3, "solution_energy_eV": {"r²SCAN": -0.51, "PBEsol": -0.55, "RPBE": -0.5}, "barrier_eV": {"r²SCAN": 3.2, "PBEsol": 3.06, "RPBE": 2.95}, "top_over_the_element_eV": {"r²SCAN": 2.69, "PBEsol": 2.51, "RPBE": 2.45}, "end_over_start_eV": {"r²SCAN": 2.75, "PBEsol": 2.57, "RPBE": 2.55}, "log10_of_the_hop's_rate_per_s": {"100 °C": {"r²SCAN": -30.4, "PBEsol": -28.5, "RPBE": -27.0, "spread": 3.4}, "400 °C": {"r²SCAN": -10.8, "PBEsol": -9.8, "RPBE": -9.0, "spread": 1.8}}, "in_r²SCAN": {"start's_distance_from_the_void_Å": 0.7, "at_the_start": {"neighbours": {"B": {"count": 9, "shortest_Å": 2.09, "mean_Å": 2.28}, "Ti": {"count": 7, "shortest_Å": 2.7, "mean_Å": 2.99}}, "charge_e": -0.16, "volume_Å³": 13.9, "moment_μB": 0.0, "atoms_near": "B 1.77 0.80 0.77; B -0.43 -1.74 1.21; B -1.31 1.69 0.41; B 2.00 -0.93 -0.18; B -0.37 0.47 -2.15; B -0.33 1.90 -1.13; B 0.87 -2.19 0.19; B -1.54 -0.68 -1.78; B 0.87 0.98 2.28; Ti 0.44 -1.69 -2.05; Ti -2.53 -1.03 0.19; Ti 1.92 1.06 -1.68; Ti 1.50 -1.22 2.21; B -0.63 1.97 2.13; Ti 0.63 2.84 0.71; B -2.94 1.25 0.33; B 3.24 0.06 0.50; Ti -0.90 0.03 3.19; B -1.83 -1.99 2.08; Ti -2.57 1.37 -1.95; B 2.81 2.14 0.23; B -1.69 -2.37 -2.03; B 0.66 0.19 -3.53"}, "host_atoms_displaced_over_1_Å_at_the_start": {"B": 1}, "rise_in_the_cell's_pressure_on_insertion_GPa": 2.56, "estimated_change_at_a_relaxed_volume_eV": {"solution_energy": -0.11, "barrier": -0.04}, "at_the_top": {"neighbours": {"B": {"count": 6, "shortest_Å": 1.98, "mean_Å": 2.16}, "Ti": {"count": 5, "shortest_Å": 2.63, "mean_Å": 2.98}}, "charge_e": -0.21, "volume_Å³": 15.4, "moment_μB": 0.0, "atoms_near": "B 1.45 -0.86 1.04; B -1.05 1.79 0.21; B 0.15 -0.46 -2.05; B 0.62 2.12 0.15; B -0.06 -1.61 1.53; B -1.15 -0.31 2.00; Ti -0.38 -2.48 -0.79; B 1.41 0.77 -2.26; B -1.99 1.17 1.56; Ti -0.68 1.78 -2.17; B -2.60 -0.49 1.18; B 1.55 2.24 -1.33; Ti -2.86 0.76 -0.73; Ti 0.83 0.46 2.93; B -1.77 -1.94 1.67; B 1.24 2.32 1.86; Ti 2.35 -1.30 -1.80; B 1.27 -1.75 2.56; B 0.35 -1.94 -2.87; B -2.85 -1.73 -1.10; B -1.79 3.02 -0.61"}, "moving_most_across_the_top": "the guest", "at_the_end": {"neighbours": {"B": {"count": 9, "shortest_Å": 2.07, "mean_Å": 2.31}, "Ti": {"count": 5, "shortest_Å": 2.59, "mean_Å": 2.97}}, "charge_e": -0.18, "volume_Å³": 14.8, "moment_μB": 0.0}, "jump_Å": 2.36, "neighbours_left_behind": 10, "other_atoms_that_moved_over_1_Å": ["Ti 2.1", "B 2.0", "Ti 1.5", "B 1.1"], "band": [[0.0, 0.0], [0.1, 0.99], [0.5, 1.42], [0.8, 2.33], [1.4, 2.93], [1.8, 3.16], [2.4, 2.67]], "other_bands'_tops_eV": ["3.52", "3.62 (unfinished)", "5.14 (unfinished)", "5.23 (unfinished)", "7.19 (unfinished)"], "moved_with_spin": false, "rise_in_the_cell's_pressure_from_start_to_top_GPa": 0.43}}], "run_times": ["a search for paths on the learned potential PET-MAD-S 1.6 (121 atoms): 3,990 s on 16 vCPUs (Intel Xeon).", "r²SCAN relaxations and elastic bands in our DFT code, for a guest in a void, 19 runs (121 atoms): 22 to 96 s each on one H200.", "searches for saddles and their ends with a learned potential, and not DFT, 11 runs (121 atoms): 67 to 258 s each on one shared H100.", "a search for paths on the learned potential PET-MAD-S 1.6, 2 runs (121 atoms): 1,865 to 2,824 s each on 4 vCPUs (AMD EPYC).", "searches for lower electronic states, and single points in r²SCAN, PBEsol and RPBE, in our DFT code, 12 runs (120 to 121 atoms): 19 to 72 s each on one H200.", "r²SCAN relaxation of an element's crystal in our DFT code (2 atoms): 12 s on 8 vCPUs (AMD EPYC).", "PBEsol relaxation of an element's crystal in our DFT code (2 atoms): 9 s on 8 vCPUs (AMD EPYC).", "RPBE relaxation of an element's crystal in our DFT code (2 atoms): 8 s on 8 vCPUs (AMD EPYC).", "searches for lower electronic states, and single points in r²SCAN, PBEsol and RPBE, in our DFT code (120 atoms): 32 s on one H100."]}